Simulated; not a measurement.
{"formula": "Sn3WO6", "space_group": "C2/c", "property": "effective masses", "method": {"name": "r²SCAN+rVV10 without spin–orbit coupling or phonons, as the bare bands' conductivity masses, averaged over each edge's carriers at 300 K", "program": "The DFT code and BoltzTraP2 26.3.1", "known_error": "We have no test on bands as narrow as its holes', whose masses depend strongly on the functional, and whose real carriers often hop as small polarons, while in our tests the electrons' masses of 12 semiconductors were 8% off HSE06's."}, "notes": ["The layers lie in the ab plane.", "A carrier's mass is the harmonic mean over directions.", "The distance to the next band is the least at one k-point, among the states within 0.1 eV of the edge.", "Spin–orbit coupling on its heavy atoms can change the masses markedly.", "Coordinates of k are in the reciprocal axes of the conventional cell.", "The remaining notes are on the crystal's structure and ground state.", "The gap in r²SCAN+rVV10 is typically 20 to 30% too narrow, by our tests."], "values": {"electron_mass_mₑ": 1.6, "electron_masses_by_direction_mₑ": {"at 17° from c": 1.2, "along b": 1.6, "at 17° from the normal to the bc plane": 2.0}, "electron_mass_within_layers_mₑ": 1.6, "electron_density_of_states_mass_mₑ": 2.3, "effective_density_of_conduction_states_at_300_K_per_cm3": 8.6e+19, "conduction_bottom_at": "near k = (0, 0.17, 0)", "distance_to_the_next_conduction_band_eV": 0.07, "hole_mass_mₑ": 4.4, "hole_masses_by_direction_mₑ": {"along b": 3.3, "at 20° from the normal to the ab plane": 3.3, "at 20° from a": 14}, "hole_mass_within_layers_mₑ": 5.0, "hole_density_of_states_mass_mₑ": 7.8, "effective_density_of_valence_states_at_300_K_per_cm3": 5.4e+20, "valence_top_at": "near k = (0, 0.17, 0)", "distance_to_the_next_valence_band_eV": 0.0}, "structure": {"cell": {"a": 12.684, "b": 8.04, "c": 13.693, "beta": 111.49}, "sites": [["Sn", "8f", 0.0733, 0.1262, 0.1171], ["Sn", "8f", 0.1624, 0.4364, 0.3721], ["Sn", "8f", 0.1668, 0.1494, 0.8844], ["W", "8f", 0.0792, 0.3689, 0.5913], ["O", "8f", 0.0441, 0.1453, 0.5432], ["O", "8f", 0.0455, 0.4004, 0.0796], ["O", "8f", 0.0634, 0.3568, 0.8799], ["O", "8f", 0.1707, 0.3417, 0.722], ["O", "8f", 0.1869, 0.3926, 0.5307], ["O", "8f", 0.2101, 0.1407, 0.0596]], "relaxed_in": "r²SCAN+rVV10", "starting_structure": "a calculated one from the Materials Project"}, "ground_state": {"method": "r²SCAN+rVV10", "program": "dft", "energy_above_hull_meV_per_atom": 35, "magnetic_order": "none"}, "run_times": {"this_property": ["r²SCAN+rVV10 single point with band energies, 7 runs (40 atoms, 18 k-points): from 12 s (bands at 1 k-point) to 99 s (bands at 320 k-points) on 16 vCPUs (AMD EPYC), summing to 6.9 min.", "BoltzTraP2, band interpolation and Boltzmann transport (40 atoms, 8 bands, 577 irreducible k-points): 13 s on 4 vCPUs (Intel Xeon).", "Together these used 1.8 vCPU-hours."]}}